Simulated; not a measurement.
{"formula": "FeAs4", "space_group": "C222_1", "property": "point defect", "of": {"defect": "interstitial H"}, "method": {"name": "HSE06 supercell at one k-point, with the atoms held where r²SCAN left them after a search in PBEsol, and corrected for its size", "program": "VASP 6.6.1, with our DFT code for the band gap and the permittivities, our DFT code for the step to the valence-band top, and pydefect 0.10.1 for the correction", "known_error": "Hydrogen's levels were 0.09 eV from measured ones on average in eight semiconductors. Any check of this hybrid's levels against measurement, here or in the notes, used r²SCAN's step from the supercell's highest filled level to the valence-band top. None was repeated with the hybrid's own step, which is used here. That step is calculated in our DFT code, and is taken to be the same in VASP."}, "notes": ["Charges from +1 to −1 were calculated, in a supercell of 60 atoms whose images lie 11.0 Å apart. There, at one mean-value k-point, away from Γ, VASP relaxed 14 defect structures with PBEsol, and then, with r²SCAN, the best at each charge that the defect held. A relaxation stops, often at its first step in the second functional, once it is predicted to gain under 4 meV more in the first or 8 meV in the second, and that gain is counted. One that runs out of steps may have up to 50 meV left. The size correction (after Kumagai and Oba) uses a static permittivity of 28 to 33 by axis.", "Only its likeliest places were calculated, so a lower one may have been missed. Only the nearest neighbours are listed, so longer bonds may be left out.", "HSE06 may make the gap of a non-magnetic compound of Fe far too wide, as it does pyrite's by over 1 eV, so levels may lie nearer one edge or both than is given.", "The remaining notes are on the crystal's structure and ground state.", "r²SCAN puts the magnetic metals Cr, Fe and Co too low in energy beside many of their compounds, so one that has been made can seem unstable, most of all where that element is among its competing phases."], "caution": "The crystal's structure or ground state is in some doubt; see the notes after the results.", "values": {"host_band_gap_eV": 1.5, "stable_charges": [1, -1], "transition_levels": [{"charges": "+1/-1", "above_valence_band_eV": 1.36, "below_conduction_band_eV": 0.14}]}, "structure": {"cell": {"a": 5.389, "b": 10.97, "c": 5.931}, "sites": [["Fe", "4b", 0, 0.1787, 0.25], ["As", "8c", 0.1815, 0.1881, 0.6242], ["As", "8c", 0.2189, 0.4772, 0.7022]], "relaxed_in": "r²SCAN", "starting_structure": "a calculated one from the Alexandria database"}, "ground_state": {"method": "r²SCAN", "program": "our DFT code", "energy_above_hull_meV_per_atom": 30, "magnetic_order": "none"}, "notes_on_the_results": {"notes": ["VASP then ran HSE06 on three of the defect's structures and on the perfect cell, with the atoms held. Those are the states that were stable in r²SCAN or might become so, and the hybrid hasn't tested any other charge. The valence-band top is the perfect cell's highest level, moved by HSE06's own step from its k-point to the true top, and the gap of 1.5 eV is HSE06's by our DFT code. The step from the perfect cell's highest filled level to the valence-band top is 0.15 eV, by two HSE06 runs in our DFT code on r²SCAN's structures: the perfect supercell at its one k-point, and the crystal's own cell on a k-mesh. Having only one k-point shifts that level, usually downwards through the exact exchange, and counting the step from it cancels that error.", "As the Fermi level rises through the gap, the defect's charge goes from +1 to −1. (+1/−1) lies 1.36 eV above the valence-band top and 0.14 eV below the conduction-band bottom. It takes more than one electron at once (negative U), and there the charge 0 lies 0.13 eV higher by a hydrogen-like estimate.", "Counting from the valence-band top, the study from r²SCAN's energies, in the same gap, has (+1/−1) at 1.38 eV.", "At a charge of +1, it has 1 Fe at 1.50 Å. At a charge of −1, it has 1 As at 1.59 Å.", "The remaining notes are on the crystal's structure and ground state.", "Another structure of this formula, one built by analogy with a form of FeP₄, in space group C2/c, lies 13 meV per atom below the crystal.", "At its size, the gap in r²SCAN is typically 20 to 40% too narrow, by our tests, and can be under half the real one."]}, "run_times": {"this_property": ["Our DFT code, r²SCAN single point (10 atoms, 72 k-points): 19 s on 4 vCPUs (Intel Xeon).", "Our DFT code, HSE06 single point with band energies (10 atoms, 90 k-points, bands at 10 k-points): 3.8 min on 16 vCPUs (Intel Xeon).", "Our DFT code, r²SCAN single point with band energies (10 atoms, 135 k-points, bands at 4 k-points): 19 s on 4 vCPUs (Intel Xeon).", "Our DFT code, r²SCAN DFPT Γ-point phonons, permittivity and Born charges with their ground state (10 atoms, 240 k-points, further k-points of its own for the field's response): 72 s on 16 vCPUs (Intel Xeon).", "pydefect, finite-size charge corrections, 16 runs: 2 to 3 s each on 4 vCPUs (AMD EPYC), summing to 42 s.", "Our DFT code, HSE06 single point of the perfect supercell for the step to the valence-band top (60 atoms, 1 k-point): 78 s on 16 vCPUs (Intel Xeon).", "Our DFT code, HSE06 single point with band edges for the step to the valence-band top (10 atoms, 125 k-points): 2.2 min on 16 vCPUs (Intel Xeon).", "Its runs, timed or not, include those on the perfect crystal, and the semilocal search for the defect's structures."]}}